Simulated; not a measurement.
{"formula": "Cu3SbS4", "space_group": "I-42m", "property": "relaxed structure and formation energy", "method": {"name": "r²SCAN", "program": "dft", "known_error": "On compounds other than oxides and halides in our tests, it missed measured formation enthalpies by 0.06 eV per atom and volumes by 1.6% on average. Its competing phases and elements may have used any of our builds. Put on one zero, their energies agreed within 0.13 meV per atom in nine of ten, but about one magnetic run in fifty ended in another state."}, "notes": ["A learned potential took the relaxation's first steps, and DFT finished it. No distortion of lower symmetry was looked for, except any that an order of spins or orbitals brings, so the crystal may be unstable against one.", "The values with spin–orbit coupling rest on a further run, with no atom moved. All the others leave it out.", "The hull is built from a list of measured and predicted phases of these elements, in the same method. Most of those were relaxed by a learned potential and then loosely by DFT, which in a few left the potential's cell as it was.", "In our tests the cohesive energies of 22 transition metals missed by 0.4 eV per atom on average, and a compound carries its elements' errors in proportion.", "The states at the Fermi level are averaged over about 0.1 eV.", "A label such as Cu1 counts that element's sites, in the structure's order.", "The formation energy is relative to fcc Cu, rhombohedral Sb and orthorhombic S₈.", "r²SCAN puts Cu's and Ag's filled d levels too high, so such a compound's gap is typically 0.6 to 1.1 eV too narrow, and can close."], "values": {"formation_energy_eV_per_atom": -0.311, "energy_above_hull_meV_per_atom": 15, "cohesive_energy_eV_per_atom": 3.57, "band_gap_eV": 0.0, "states_at_fermi_level_per_eV_per_atom": 0.12, "unenhanced_sommerfeld_coefficient_mJ_per_K2_per_mol_of_atoms": 0.29, "density_g_per_cm3": 4.72, "volume_Å3_per_atom": 19.37, "magnetic_order": "none", "formation_energy_with_spin_orbit_eV_per_atom": -0.308, "band_gap_with_spin_orbit_eV": 0.0, "states_at_fermi_level_with_spin_orbit_per_eV_per_atom": 0.12, "dimensions_of_bonding": 3, "is_polar": false, "nearest_neighbours_Å": {"Cu–S": 2.29, "Sb–S": 2.44}, "neighbours": {"Cu1": "4 S at 2.30 Å [CuS₄ tetrahedron, angles 104 to 112°]", "Cu2": "4 S at 2.29 Å [CuS₄ tetrahedron]", "Sb": "4 S at 2.44 Å [SbS₄ tetrahedron]", "S": "3 Cu (2 at 2.29 and 1 at 2.30 Å) and 1 Sb at 2.44 Å"}, "shortest_distances_of_other_pairs_Å": {"Cu–Cu": 3.8, "Cu–Sb": 3.8}, "lowest_mixture_of_other_formulas": [{"formula": "Cu9Sb4S12", "space_group": "R3", "share_of_atoms": 0.781, "formation_energy_eV_per_atom": -0.347, "structure_is_by_analogy": true}, {"formula": "CuS", "space_group": "R-3m", "share_of_atoms": 0.188, "formation_energy_eV_per_atom": -0.293, "structure_is_from": "our own calculations"}, {"formula": "S", "share_of_atoms": 0.031}], "energy_above_that_mixture_meV_per_atom": 15}, "measured": ["Measured at an unlisted temperature: a = 5.385 Å and c = 10.754 Å (Garin and Parthé, Acta Crystallographica B, 1972; COD 9011133). The relaxed volume is 0.6% smaller. In the measured cell, the relaxed fractional coordinates put every atom within 0.06 Å of its measured place.", "The measured enthalpy of formation is −0.321 eV per atom, from 300 to 380 K, by solid-electrolyte EMF measurements, taken here to be of the form with space group I-42m (Mammadli et al., Physics and Chemistry of Solid State, 2021). A value from equilibria is for the temperatures at which they were measured, unless it has been carried over to 298 K.", "The measured optical gap is about 0.9 eV, at room temperature, by diffuse reflectance, on a polycrystal, taken here to be of the form with space group I-42m (Goto et al., arXiv:1502.04762, 2015).", "The measured melting point is 905 K, by differential thermal analysis (Pfitzner and Bernert, Zeitschrift für Kristallographie, 2004).", "The measured thermal conductivity of the lattice is 3.4 W/(m K), at 300 K, by the laser-flash method, on a hot-pressed polycrystal (Tanishita et al., Physical Chemistry Chemical Physics, 2020).", "A measured enthalpy of formation is usually for about 298 K, and from the elements in their standard states. It includes zero-point motion and the heat that the compound and its elements take up from 0 K, which a calculated formation energy leaves out.", "Measured: band gap 0.74 eV (famatinite, 298 K).", "Measured: density 4.687 g/cm³ (famatinite, 299 K, X-ray density).", "Measured: density 4.52 g/cm³ (famatinite, given as specific gravity).", "Measured: density 4.635 g/cm³ (famatinite, 300 K).", "Measured: formation enthalpy -248 kJ/mol (powder, 298 K, EMF).", "Measured: formation enthalpy -248 kJ/mol, or -0.321 eV/atom (powder, 298 K, EMF).", "Measured: volume 19.49 Å³/atom (diffraction)."], "structure": {"cell": {"a": 5.373, "c": 10.735}, "sites": [["Cu", "2a", 0, 0, 0], ["Cu", "4d", 0, 0.5, 0.25], ["Sb", "2b", 0, 0, 0.5], ["S", "8i", 0.2383, 0.2383, 0.1317]], "relaxed_in": "r²SCAN", "before_relaxation": {"source": "a measured one from the Crystallography Open Database", "space_group": "I-42m", "cell": {"a": 5.385, "c": 10.754}, "sites": [["Cu", "2a", 0, 0, 0], ["Cu", "4d", 0, 0.5, 0.25], ["Sb", "2b", 0, 0, 0.5], ["S", "8i", 0.245, 0.245, 0.132]]}}, "notes_on_the_results": {"notes": ["Through its 4 S, each Cu shares corners with 8 Cu (Cu–S–Cu 112°) and 4 Sb. Through its 4 S, Sb shares corners with 12 Cu.", "The CuS in the mixture lies 8 meV per atom below a measured form, which is in space group P6_3/mmc (COD 9009723).", "Another structure of this formula, one from the Materials Project in space group Pmn2_1, lies 7 meV per atom above the crystal.", "The relaxed crystal is itself among the listed phases, one from the Materials Project, and the Materials Project or the COD lists a sample in its space group.", "No lower state came from starting with parallel spins.", "It has no gap, as the valence and conduction bands overlap, by at least 0.21 eV.", "With spin–orbit coupling it has no gap, as the valence and conduction bands overlap by at least 0.19 eV. Without it there is none, as they overlap by at least 0.21 eV. The two overlaps come from different k-points, so a change in them needn't all be the coupling's."]}, "run_times": {"relaxation_and_ground_state": ["r²SCAN single point, 5 runs (8 atoms): from 7 s (200 k-points, spin-polarised, light settings) to 25 s (75 k-points, spin-polarised) on 4 vCPUs, summing to 73 s.", "r²SCAN relaxation (8 atoms, 245 k-points, 3 steps): 18 s on 4 vCPUs (Intel Xeon 6975P-C).", "r²SCAN single point with band energies, 3 runs (8 atoms, 288 k-points): from 12 s (bands at 24 k-points) to 45 s (bands at 153 k-points) on 4 vCPUs, summing to 93 s.", "r²SCAN single point with density of states (8 atoms, 147 k-points, 1,176-point k-mesh for the density of states): 9 s on 4 vCPUs (AMD EPYC 9R45).", "r²SCAN+SOC single point with density of states (8 atoms, 147 k-points, 1,176-point k-mesh for the density of states): 42 s on 4 vCPUs (AMD EPYC 9R45).", "r²SCAN+SOC single point with band energies (8 atoms, 147 k-points, bands at 9 k-points): 64 s on 4 vCPUs (AMD EPYC 7R43).", "Together these used 20 vCPU-minutes."]}}